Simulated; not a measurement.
{"formula": "ZrSnS2", "space_group": "R-3m", "property": "Bader charges", "method": {"name": "r²SCAN, with Bader's analysis of the density", "program": "our DFT code", "known_error": "In our tests on over 100 crystals, our DFT code's and VASP's mean charges of an element differed by 0.01 e in the median, and by about 0.3 e at most, in perchlorates, where our DFT code's match a calculation with all the electrons."}, "notes": ["A Bader charge is not an oxidation state: in a salt it's usually smaller, and in an alloy it also counts how the atoms share the space.", "Our own script averages the atoms' charges, and gives any maximum of the density on a bond between two like atoms of a non-metal or metalloid to those atoms.", "Electrons between the atoms, as in an electride, count as an atom's unless the density has a maximum there.", "The values leave out spin–orbit coupling."], "structure": {"cell": {"a": 3.565, "c": 26.252}, "sites": [["Zr", "3a", 0, 0, 0], ["Sn", "3b", 0, 0, 0.5], ["S", "6c", 0, 0, 0.3919]], "relaxed_in": "r²SCAN", "starting_structure": "a calculated one from the Alexandria database"}, "values": {"mean_charges_e": {"Zr": 2.01, "Sn": 0.4, "S": -1.2}, "mean_basin_volumes_Å3": {"Zr": 12.6, "Sn": 31.7, "S": 26.0}}, "ground_state": {"method": "r²SCAN", "program": "our DFT code", "energy_above_hull_meV_per_atom": 114, "magnetic_order": "none"}, "run_times": {"this_property": ["Our DFT code, r²SCAN single point with Bader charges (4 atoms, 2,700 k-points): 19 s on 4 vCPUs (AMD EPYC)."]}}